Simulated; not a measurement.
{"formula": "Ba2Pd4GeBi3", "space_group": "P-4m2", "property": "optical response and colour of a metal", "method": {"name": "r²SCAN+rVV10", "program": "dft", "known_error": "In our tests on 21 metals, its reflectance near 633 nm missed the measured one by 4 percentage points in the median, but by 19 to 28 in copper, TiN and AuAl₂, and in an earlier test by 38 in VN."}, "notes": ["The spectrum is that of independent particles, without local fields or spin–orbit coupling. The free electrons' damping isn't calculated, but taken as 0.1 eV. The transitions between bands are smeared by 0.1 eV, and their lifetimes, which would smooth peaks and dips, are left out.", "A reflectance is a flat surface's at normal incidence, and the colour is that of its mirror reflection in daylight. They and ε are means over polarisations. The film is free-standing and has that mean ε, and the sunlight is AM1.5G. The sphere is far smaller than the wavelength, and a value for a range is a mean over photon energy. The dip is the lowest clear local minimum from 390 to 750 nm, and its place is only rough.", "The lowest plasmon is taken as the first energy at which ε₁ rises through zero with an ε₂ under 2, or under 5 if that zero is sharp. The strongest peak of energy loss can lie far higher. Over 8 eV ε₁ often grazes zero, so the plasmon can be many eV wide, and another zero could have counted. Its energy hasn't been tested against measurement."], "values": {"unscreened_plasma_energy_of_free_electrons_eV": 4.23, "least_unscreened_plasma_energy_over_polarisations_eV": 2.3, "polarisation_of_plasmon_and_onset": "across c", "lowest_plasmon_eV": 10.88, "interband_onset_eV": null, "reflectance_percent": {"450 nm": 30, "550 nm": 45, "633 nm": 59, "650 nm": 60}, "permittivity_at_633_nm": {"ε1": -6.1, "ε2": 8.1}, "dip_in_reflectance": {"wavelength_nm": 480, "reflectance_percent": 25}, "interband_ε2": {"0.5 eV": 69, "0.75 eV": 36, "1 eV": 25, "1.25 eV": 21, "1.5 eV": 14, "2 eV": 7.4, "3 eV": 8.2, "5 eV": 6.9}, "plasmonic_quality_−ε1/ε2_at_633_nm": 0.76, "colour_CIELAB": {"L*": 73, "a*": 12, "b*": 20, "C*": 23}, "sunlight_absorbed_by_an_opaque_piece_percent": 41, "daylight_through_a_10_nm_film_percent": 55, "width_of_hyperbolic_range_eV": 0.0, "absorption_of_a_small_sphere_in_water_um2_per_um3": {"400 to 700 nm": 28, "700 to 1350 nm": 6.8}, "mean_interband_ε2_from_800_to_2500_nm": 30}, "structure": {"cell": {"a": 4.789, "c": 10.801}, "sites": [["Ba", "2g", 0, 0.5, 0.2516], ["Pd", "1a", 0, 0, 0], ["Pd", "1b", 0.5, 0.5, 0], ["Pd", "2g", 0, 0.5, 0.6145], ["Ge", "1c", 0.5, 0.5, 0.5], ["Bi", "1d", 0, 0, 0.5], ["Bi", "2g", 0, 0.5, 0.8723]], "relaxed_in": "r²SCAN+rVV10", "starting_structure": "a calculated one from the Alexandria database"}, "ground_state": {"method": "r²SCAN+rVV10", "program": "dft", "energy_above_hull_meV_per_atom": 69, "magnetic_order": "none"}, "notes_on_the_results": {"notes": ["The free electrons' plasma energy is 4.23 eV (4.9 across c and 2.3 along c). The plasmon is given for light polarised across c, where the crystal conducts best. That polarisation's ε₁ first rises through zero at 2.39 eV, but with an ε₂ of 5.3 that is too damped to count as a plasmon. The lowest zero that is sharp, or has little loss, is the plasmon at 10.88 eV. By axis, the lowest plasmons are: none under 8 eV (a zero at 2.39 eV is too damped) across c and 2.46 eV (a zero at 0.17 eV is too damped) along c.", "Up to 8 eV, the mean ε₂ of the transitions between bands has a local peak of 8.2 at 3.1 eV. For light polarised across c, the ε₂ of the transitions between bands is already over 1 at 0.3 eV, the lowest energy that is looked at, so no onset is given. A clear window, in which it stays under 1 just above the plasmon, is looked for only where the plasmon lies under 5 eV.", "At 633 nm, by axis, ε is −5.0 + 8.0i across c and −8.3 + 8.4i along c. Depending on the polarisation, it reflects 56% across c and 66% along c, a contrast of 10 points.", "Between 0.5 and 5 eV, a small sphere of it in water absorbs with its most prominent peak at 2.28 eV, where its cross-section for each volume is 46 μm² per μm³ and ε is −2.8 + 4.1i for the polarisation that absorbs most. By 5 eV that cross-section has risen further, to 61. The sphere's plasmon needs ε₁ near −3.5 and a small ε₂.", "From 5.38 eV to 5.78 eV, ε₁ is negative for one polarisation and positive for another, and that is the widest of several such stretches. But to count as hyperbolic it has to be larger in size than ε₂ in both, and no such range is 0.05 eV wide. Within that stretch it comes nearest at 5.56 eV, where ε is 0.26 + 6.1i across c and −0.34 + 6.4i along c."]}, "run_times": {"this_property": ["r²SCAN+rVV10 single point with independent-particle optics (10 atoms, 256 k-points, 128-point k-mesh for the optics, 177 bands, k·p interpolation between the k-points): 1.7 min on 4 vCPUs (AMD EPYC)."]}}